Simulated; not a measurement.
{"formula": "MnP4", "space_group": "Cc", "property": "elastic stiffness", "method": {"name": "r²SCAN, from the stresses under strains of about 1% with the atoms relaxed, at 0 K", "program": "dft", "known_error": "In our tests of r²SCAN on semiconductors and insulators without moments, the bulk modulus was typically 6% from the measured one (167 crystals), and the shear modulus 4%, mostly too high (57)."}, "notes": ["The constants are the independent ones, in Voigt's notation, with x along a and y in the plane of a and b.", "The first three moduli are a polycrystal's, as Hill's means of Reuss's and Voigt's bounds, and they give the sound speeds and the Debye temperature. The hydrostatic bulk modulus is a single crystal's, in the limit of zero pressure. The minimum conductivity is Cahill's estimate of what vibrations alone would carry in the same solid fully disordered, at high temperature, and isn't the crystal's.", "An elastically stable crystal can still have unstable vibrations."], "values": {"bulk_modulus_GPa": 144, "shear_modulus_GPa": 127, "young_modulus_GPa": 294, "poisson_ratio": 0.16, "elastically_stable": true, "elastic_constants_GPa": {"C11": 343, "C12": 84.3, "C13": 39.1, "C22": 315, "C23": 40.5, "C33": 315, "C44": 97.7, "C55": 113, "C66": 172, "C15": -18.3, "C25": 15.9, "C35": -17.7, "C46": 8.5}, "density_g_per_cm3": 4.1, "hydrostatic_bulk_modulus_GPa": 143, "bulk_modulus_bounds_GPa": [143, 144], "shear_modulus_bounds_GPa": [123, 130], "universal_anisotropy_index": 0.29, "bulk_over_shear_modulus": 1.13, "young_moduli_along_x_y_z_GPa": [314, 287, 305], "linear_compressibilities_along_x_y_z_per_TPa": [2.08, 2.26, 2.65], "longitudinal_sound_speed_km_per_s": 8.74, "transverse_sound_speed_km_per_s": 5.56, "mean_sound_speed_km_per_s": 6.12, "debye_temperature_K": 747, "minimum_lattice_thermal_conductivity_W_per_m_K": 1.9}, "measured": ["Measured on MnP4 (monoclinic 8-layer (8L), C2/c): density 4.082 g/cm³ (298 K, X-ray density).", "Measured on MnP4 (monoclinic, eight-layer stacking variant, C2/c): density 4.09 g/cm³ (directly measured density)."], "structure": {"cell": {"a": 5.096, "b": 10.503, "c": 10.859, "beta": 93.82}, "sites": [["Mn", "4a", 0, 0.1, 0], ["Mn", "4a", 0.2184, 0.2278, 0.2217], ["P", "4a", 0.0186, 0.1156, 0.7875], ["P", "4a", 0.0303, 0.4183, 0.7624], ["P", "4a", 0.1873, 0.4498, 0.9573], ["P", "4a", 0.1951, 0.2467, 0.4405], ["P", "4a", 0.2885, 0.0555, 0.5215], ["P", "4a", 0.3033, 0.2533, 0.021], ["P", "4a", 0.4135, 0.1199, 0.7113], ["P", "4a", 0.425, 0.4276, 0.6966]], "relaxed_in": "r²SCAN", "starting_structure": "a calculated one from the Materials Project"}, "ground_state": {"method": "r²SCAN", "program": "dft", "energy_above_hull_meV_per_atom": 0, "magnetic_order": "none"}, "notes_on_the_results": {"notes": ["The remaining notes are on the crystal's structure and ground state.", "At its size, the gap in r²SCAN is typically 20 to 40% too narrow, by our tests, and can be under half the real one."]}, "run_times": {"this_property": ["r²SCAN relaxation in a fixed cell for the elastic constants, 8 runs (20 atoms, 192 k-points, 5 steps): 44 s to 2.1 min each on 16 vCPUs (AMD EPYC), summing to 11 min."]}}